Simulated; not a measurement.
{"material": "amorphous Sc₀.₈Ti₀.₂O₀.₉₇N₀.₄₂ on SiGe", "family": "amorphous insulators on silicon, germanium and other cubic channels", "design": {"channel": "SiGe", "host": "Sc", "guest": "Ti", "share": 0.2, "nitrogen": 0.3}, "what": "one periodic stack of amorphous Sc₀.₈Ti₀.₂O₀.₉₇N₀.₄₂ and SiGe(001), with two interfaces", "formula": "Sc43Ti11Ge44N27O62Si44", "method": "A stack is periodic, with two abrupt interfaces on SiGe(001), and has no native oxide, interlayer, hydrogen or fixed charge. The insulator has just enough extra anions to take the electrons of the faces' cut bonds. The channel is an unstrained, ordered cell of eight atoms, and not a random alloy. The insulator was melted and quenched between the faces by the learned potential PET-MAD, with every mass set to 25 u, under restraints that keep the channel whole, its back bonds free of anions, the anions apart and the film unpolarised. Then r²SCAN relaxed it for up to about eight steps at one k-point, with the channel's inner planes held, and lined up the two sides by the potentials at their atoms. The insulator's edges are medians over 6 cells of the glass alone, which PET-MAD quenched and r²SCAN relaxed. They are from PBE0 with 1/ε∞ of exact exchange, in one snapshot of PET-MAD's zero-point and 300 K vibrations. The channel's edges are HSE06's at r²SCAN's lattice, with the valence edge raised as spin–orbit coupling raises r²SCAN's. The code is our DFT code, but for the channel's lattice and spin–orbit shift and the glass's ε∞, which are VASP's.", "check_against_measurements": {"summary": "This method failed its check, against internal photoemission from one group on 12 channels and photoemission from seven groups on silicon. Between channels, a change in the insulator's conduction edge over the channel's valence edge was 0.68 eV off (root mean square), where 0.5 was allowed and predicting no change gives 0.70. A change of insulator was 0.69 eV off for electrons, against 0.64, and 0.87 for holes, against 0.92. Without silica, both were about twice as far off as predicting no change. Against internal photoemission, the conduction edges of insulators other than silica lay 0.5 eV too low on silicon, on average, and 0.5 eV too high on germanium. Barriers for holes were 0.7 eV too high on average, and Al₂O₃'s and HfO₂'s on silicon 0.9 to 2.3 eV too high. Nine of the alloy channels weren't compared, SiGe among them. The channel's gap, which the barrier for electrons subtracts, is unchecked, as are the density, the permittivity and the bonds.", "properties": {}}, "caveats": ["The potential feels no long-range field, and it sets where the ions near the interface end up, and so the interface's dipole. Melting eight pairs again in r²SCAN moved their mean barriers by up to 0.7 eV, and the standard errors leave that out.", "A stack has a gap if r²SCAN gives it over 0.3 eV at its one k-point. The others are averaged in, and the mean is unsound if they are the majority.", "By our own rule, a cell is partly crystallised if its cations' strongest Bragg peak is over half a perfect crystal's. Glassy ones have 0.15 to 0.4 of it, and some lie between.", "The hybrid's gaps of these glasses can miss those of real films by about 2 eV either way. Silica's is 9.9 eV against a measured 8.9 (Afanas'ev and Stesmans, 2000)."], "this_stack": {"electron_barrier_ev": 1.402, "hole_barrier_ev": 1.562, "r2scan_gap_at_one_k_point_ev": 0.304}, "mean_of_all_stacks": {"electron_barrier_ev": 1.303, "hole_barrier_ev": 1.661, "percent_with_a_gap": 90.0}, "partly_crystallised": false, "strongest_bragg_peak_of_the_cations": 0.381, "mean_atom_of_the_channel_faces": {"bonds_to_insulator_anions": 1.75, "bonds_to_insulator_cations": 0.188, "bonds_along_the_face": 0.125, "share_with_under_four_bonds": 0.125}, "largest_force_left_ev_angstrom": 1.309, "quench_ps": 13.8, "structure_from_learned_potential": {"lattice_angstrom": [[11.106, 0.0, 0.0], [0.0, 11.106, 0.0], [0.0, 0.0, 31.605]], "sites_fractional": [["Si", 0.0259, 0.0411, 0.454], ["Ge", 0.2412, 0.2493, 0.4307], ["Si", 0.0481, 0.5101, 0.4408], ["Ge", 0.2474, 0.7408, 0.4399], ["Si", 0.5285, 0.0072, 0.4348], ["Ge", 0.7343, 0.2253, 0.4373], ["Si", 0.5467, 0.5509, 0.4442], ["Ge", 0.7094, 0.7113, 0.433], ["Si", 0.123, 0.3803, 0.3878], ["Ge", 0.3869, 0.1216, 0.3944], ["Si", 0.1183, 0.8892, 0.4034], ["Ge", 0.3908, 0.6266, 0.3952], ["Si", 0.621, 0.3829, 0.4006], ["Ge", 0.889, 0.1197, 0.3973], ["Si", 0.6264, 0.8702, 0.3891], ["Ge", 0.8898, 0.6203, 0.4009], ["Si", 0.0001, 0.2484, 0.3503], ["Ge", 0.2466, 0.9999, 0.3536], ["Si", 0.0045, 0.7552, 0.3554], ["Ge", 0.2559, 0.5066, 0.3501], ["Si", 0.5053, 0.2566, 0.3527], ["Ge", 0.755, 0.0022, 0.351], ["Si", 0.5016, 0.7506, 0.3483], ["Ge", 0.7533, 0.5003, 0.3543], ["Si", 0.1223, 0.125, 0.3075], ["Ge", 0.3778, 0.375, 0.3075], ["Si", 0.1223, 0.625, 0.3075], ["Ge", 0.3778, 0.875, 0.3075], ["Si", 0.6223, 0.125, 0.3075], ["Ge", 0.8778, 0.375, 0.3075], ["Si", 0.6223, 0.625, 0.3075], ["Ge", 0.8778, 0.875, 0.3075], ["Si", 0.0027, 0.0, 0.2636], ["Ge", 0.2472, 0.25, 0.2636], ["Si", 0.0027, 0.5, 0.2636], ["Ge", 0.2472, 0.75, 0.2636], ["Si", 0.5027, 0.0, 0.2636], ["Ge", 0.7472, 0.25, 0.2636], ["Si", 0.5027, 0.5, 0.2636], ["Ge", 0.7472, 0.75, 0.2636], ["Si", 0.1223, 0.375, 0.2196], ["Ge", 0.3778, 0.125, 0.2196], ["Si", 0.1223, 0.875, 0.2196], ["Ge", 0.3778, 0.625, 0.2196], ["Si", 0.6223, 0.375, 0.2196], ["Ge", 0.8778, 0.125, 0.2196], ["Si", 0.6223, 0.875, 0.2196], ["Ge", 0.8778, 0.625, 0.2196], ["Si", 0.0027, 0.25, 0.1757], ["Ge", 0.2472, 0.0, 0.1757], ["Si", 0.0027, 0.75, 0.1757], ["Ge", 0.2472, 0.5, 0.1757], ["Si", 0.5027, 0.25, 0.1757], ["Ge", 0.7472, 0.0, 0.1757], ["Si", 0.5027, 0.75, 0.1757], ["Ge", 0.7472, 0.5, 0.1757], ["Si", 0.1223, 0.125, 0.1318], ["Ge", 0.3778, 0.375, 0.1318], ["Si", 0.1223, 0.625, 0.1318], ["Ge", 0.3778, 0.875, 0.1318], ["Si", 0.6223, 0.125, 0.1318], ["Ge", 0.8778, 0.375, 0.1318], ["Si", 0.6223, 0.625, 0.1318], ["Ge", 0.8778, 0.875, 0.1318], ["Si", 0.0023, 0.0005, 0.0868], ["Ge", 0.2484, 0.2533, 0.0876], ["Si", 0.0044, 0.4964, 0.0854], ["Ge", 0.2461, 0.7505, 0.0866], ["Si", 0.5047, 0.997, 0.0896], ["Ge", 0.7563, 0.2443, 0.0842], ["Si", 0.5047, 0.5035, 0.086], ["Ge", 0.7435, 0.749, 0.0845], ["Si", 0.1359, 0.3798, 0.0399], ["Ge", 0.3862, 0.1268, 0.0486], ["Si", 0.1033, 0.8608, 0.0435], ["Ge", 0.3918, 0.6415, 0.0409], ["Si", 0.6172, 0.3654, 0.0426], ["Ge", 0.8921, 0.1214, 0.0355], ["Si", 0.6015, 0.868, 0.0414], ["Ge", 0.8815, 0.6254, 0.0396], ["Si", 0.0621, 0.223, 0.991], ["Ge", 0.2478, 0.9943, 0.0128], ["Si", 0.0306, 0.6834, 0.9849], ["Ge", 0.2622, 0.5244, 0.9954], ["Si", 0.5193, 0.2197, 0.9983], ["Ge", 0.7244, 0.9971, 0.9998], ["Si", 0.4535, 0.8068, 0.984], ["Ge", 0.7456, 0.4861, 0.9989], ["O", 0.6128, 0.75, 0.7378], ["Sc", 0.587, 0.4105, 0.714], ["O", 0.3671, 0.1215, 0.8853], ["O", 0.4272, 0.9885, 0.7963], ["Sc", 0.1339, 0.3145, 0.5145], ["O", 0.9678, 0.7612, 0.9458], ["Sc", 0.5869, 0.9048, 0.7688], ["N", 0.7027, 0.7904, 0.4823], ["N", 0.2374, 0.3787, 0.8755], ["Sc", 0.3115, 0.4595, 0.5998], ["O", 0.032, 0.2865, 0.945], ["Sc", 0.2447, 0.7222, 0.6936], ["O", 0.7438, 0.8576, 0.8021], ["O", 0.9348, 0.8942, 0.6599], ["O", 0.2008, 0.1865, 0.5611], ["N", 0.9438, 0.0842, 0.591], ["Sc", 0.3547, 0.7936, 0.5831], ["O", 0.3179, 0.4308, 0.7857], ["O", 0.1453, 0.6473, 0.6474], ["Sc", 0.3824, 0.6026, 0.7588], ["N", 0.7452, 0.92, 0.947], ["Sc", 0.511, 0.1015, 0.8443], ["O", 0.3752, 0.7891, 0.6516], ["Ti", 0.1453, 0.2886, 0.8344], ["O", 0.8017, 0.2449, 0.4857], ["Sc", 0.028, 0.0272, 0.6896], ["Sc", 0.5889, 0.2818, 0.6036], ["Sc", 0.2811, 0.9609, 0.6472], ["O", 0.6266, 0.9761, 0.875], ["Sc", 0.8543, 0.4387, 0.5756], ["N", 0.7321, 0.31, 0.7488], ["O", 0.1138, 0.9462, 0.9109], ["Sc", 0.2898, 0.9811, 0.9143], ["Sc", 0.8412, 0.3172, 0.6862], ["O", 0.4892, 0.4285, 0.5925], ["Sc", 0.127, 0.8118, 0.8685], ["O", 0.3472, 0.6291, 0.8264], ["O", 0.9768, 0.3066, 0.5513], ["N", 0.401, 0.9888, 0.5963], ["O", 0.1963, 0.6215, 0.8967], ["N", 0.3488, 0.917, 0.9744], ["Sc", 0.9309, 0.9442, 0.9227], ["Sc", 0.7675, 0.7084, 0.6026], ["N", 0.6861, 0.1284, 0.807], ["O", 0.9269, 0.3625, 0.6292], ["O", 0.2121, 0.5847, 0.7329], ["N", 0.3511, 0.071, 0.6971], ["O", 0.4343, 0.2868, 0.964], ["Sc", 0.3135, 0.5618, 0.5103], ["N", 0.1467, 0.909, 0.8086], ["O", 0.6272, 0.1073, 0.6306], ["Sc", 0.6713, 0.6768, 0.7993], ["Sc", 0.532, 0.1241, 0.6848], ["Sc", 0.7821, 0.1135, 0.7473], ["O", 0.4615, 0.9353, 0.4711], ["Ti", 0.074, 0.0567, 0.8008], ["Ti", 0.4517, 0.4497, 0.8262], ["O", 0.9824, 0.4341, 0.7069], ["Ti", 0.5825, 0.9561, 0.5855], ["Sc", 0.9153, 0.5132, 0.8235], ["Sc", 0.3589, 0.2585, 0.7675], ["N", 0.7488, 0.4832, 0.9428], ["Sc", 0.1274, 0.4522, 0.9242], ["N", 0.8727, 0.1336, 0.6884], ["Sc", 0.6463, 0.8079, 0.9048], ["O", 0.6177, 0.6435, 0.6308], ["O", 0.6855, 0.88, 0.6243], ["N", 0.4935, 0.2876, 0.8164], ["O", 0.6284, 0.1054, 0.4486], ["Sc", 0.0587, 0.235, 0.6045], ["O", 0.2773, 0.342, 0.4735], ["O", 0.155, 0.607, 0.4546], ["O", 0.8425, 0.6397, 0.7861], ["N", 0.5024, 0.5725, 0.4946], ["O", 0.9186, 0.6124, 0.6203], ["O", 0.6681, 0.3501, 0.6632], ["N", 0.0187, 0.1845, 0.8453], ["Ti", 0.6777, 0.0881, 0.9203], ["O", 0.7392, 0.3053, 0.5716], ["O", 0.2267, 0.1766, 0.8012], ["O", 0.4747, 0.275, 0.7169], ["N", 0.5375, 0.807, 0.5604], ["O", 0.5308, 0.7825, 0.8229], ["O", 0.9192, 0.8772, 0.8637], ["O", 0.6353, 0.0258, 0.7235], ["Sc", 0.9174, 0.2686, 0.8901], ["O", 0.0363, 0.6698, 0.8332], ["Sc", 0.5376, 0.7136, 0.6793], ["O", 0.7092, 0.0198, 0.5501], ["O", 0.7662, 0.3865, 0.8471], ["O", 0.1747, 0.371, 0.636], ["Sc", 0.7985, 0.0146, 0.8399], ["O", 0.1245, 0.1539, 0.4598], ["O", 0.9716, 0.4697, 0.8854], ["O", 0.5571, 0.5232, 0.7876], ["N", 0.6278, 0.1253, 0.9787], ["N", 0.3166, 0.8351, 0.8734], ["O", 0.0057, 0.5474, 0.9637], ["N", 0.7326, 0.6392, 0.874], ["Sc", 0.3767, 0.6619, 0.8955], ["Ti", 0.0227, 0.961, 0.562], ["Sc", 0.0405, 0.4946, 0.6516], ["N", 0.3588, 0.619, 0.5699], ["O", 0.4693, 0.5606, 0.7032], ["Sc", 0.5498, 0.5822, 0.5692], ["N", 0.0687, 0.4227, 0.8045], ["O", 0.1553, 0.1164, 0.6496], ["O", 0.2292, 0.2971, 0.721], ["O", 0.5851, 0.2087, 0.8939], ["Sc", 0.833, 0.177, 0.5414], ["N", 0.915, 0.835, 0.5704], ["O", 0.1094, 0.0681, 0.7434], ["Sc", 0.1282, 0.4319, 0.7439], ["O", 0.1744, 0.6743, 0.9927], ["O", 0.1596, 0.1134, 0.9818], ["N", 0.4975, 0.482, 0.8829], ["Ti", 0.6732, 0.2928, 0.8042], ["Ti", 0.2755, 0.2133, 0.675], ["O", 0.1713, 0.8852, 0.6931], ["N", 0.8347, 0.1085, 0.9012], ["Sc", 0.4146, 0.2926, 0.9028], ["Sc", 0.1836, 0.5474, 0.837], ["Sc", 0.9242, 0.8019, 0.8041], ["Sc", 0.5172, 0.7792, 0.4975], ["Ti", 0.3613, 0.146, 0.5791], ["O", 0.9109, 0.0098, 0.7853], ["O", 0.3107, 0.7464, 0.4919], ["O", 0.0188, 0.4283, 0.4803], ["Ti", 0.6697, 0.4887, 0.8886], ["O", 0.2194, 0.4397, 0.5471], ["O", 0.1578, 0.8827, 0.5951], ["N", 0.3479, 0.7879, 0.753], ["Ti", 0.3726, 0.8229, 0.8165], ["N", 0.5035, 0.7437, 0.9384], ["O", 0.7379, 0.575, 0.5615], ["O", 0.3919, 0.2348, 0.6314], ["Sc", 0.8068, 0.8932, 0.5185], ["Sc", 0.0252, 0.7717, 0.6244], ["Sc", 0.8097, 0.0194, 0.6351], ["O", 0.4928, 0.1927, 0.5552], ["Sc", 0.8851, 0.6033, 0.9184], ["Sc", 0.2651, 0.9598, 0.7481], ["N", 0.967, 0.9962, 0.5009]]}, "structure_after_r2scan": {"lattice_angstrom": [[11.106, 0.0, 0.0], [0.0, 11.106, 0.0], [0.0, 0.0, 31.605]], "sites_fractional": [["Si", 0.0207, 0.0448, 0.4559], ["Ge", 0.2368, 0.2527, 0.4346], ["Si", 0.0408, 0.5105, 0.441], ["Ge", 0.2411, 0.7386, 0.4393], ["Si", 0.5253, 0.0094, 0.4354], ["Ge", 0.7283, 0.2279, 0.439], ["Si", 0.5404, 0.5521, 0.4469], ["Ge", 0.7005, 0.7118, 0.4373], ["Si", 0.1214, 0.3795, 0.3887], ["Ge", 0.3814, 0.1261, 0.3957], ["Si", 0.1157, 0.8908, 0.4041], ["Ge", 0.3885, 0.6264, 0.3954], ["Si", 0.6166, 0.3846, 0.4012], ["Ge", 0.8854, 0.1236, 0.3984], ["Si", 0.6246, 0.8717, 0.3896], ["Ge", 0.8828, 0.6244, 0.4013], ["Si", 0.9995, 0.2481, 0.3506], ["Ge", 0.2457, 0.9999, 0.3541], ["Si", 0.0023, 0.7553, 0.3563], ["Ge", 0.2544, 0.505, 0.3509], ["Si", 0.5039, 0.2563, 0.3536], ["Ge", 0.7548, 0.0015, 0.3522], ["Si", 0.5017, 0.7507, 0.3489], ["Ge", 0.7506, 0.5003, 0.3547], ["Si", 0.1223, 0.125, 0.3075], ["Ge", 0.3778, 0.375, 0.3075], ["Si", 0.1223, 0.625, 0.3075], ["Ge", 0.3778, 0.875, 0.3075], ["Si", 0.6223, 0.125, 0.3075], ["Ge", 0.8778, 0.375, 0.3075], ["Si", 0.6223, 0.625, 0.3075], ["Ge", 0.8778, 0.875, 0.3075], ["Si", 0.0027, 0.0, 0.2636], ["Ge", 0.2472, 0.25, 0.2636], ["Si", 0.0027, 0.5, 0.2636], ["Ge", 0.2472, 0.75, 0.2636], ["Si", 0.5027, 0.0, 0.2636], ["Ge", 0.7472, 0.25, 0.2636], ["Si", 0.5027, 0.5, 0.2636], ["Ge", 0.7472, 0.75, 0.2636], ["Si", 0.1223, 0.375, 0.2196], ["Ge", 0.3778, 0.125, 0.2196], ["Si", 0.1223, 0.875, 0.2196], ["Ge", 0.3778, 0.625, 0.2196], ["Si", 0.6223, 0.375, 0.2196], ["Ge", 0.8778, 0.125, 0.2196], ["Si", 0.6223, 0.875, 0.2196], ["Ge", 0.8778, 0.625, 0.2196], ["Si", 0.0027, 0.25, 0.1757], ["Ge", 0.2472, 0.0, 0.1757], ["Si", 0.0027, 0.75, 0.1757], ["Ge", 0.2472, 0.5, 0.1757], ["Si", 0.5027, 0.25, 0.1757], ["Ge", 0.7472, 0.0, 0.1757], ["Si", 0.5027, 0.75, 0.1757], ["Ge", 0.7472, 0.5, 0.1757], ["Si", 0.1223, 0.125, 0.1318], ["Ge", 0.3778, 0.375, 0.1318], ["Si", 0.1223, 0.625, 0.1318], ["Ge", 0.3778, 0.875, 0.1318], ["Si", 0.6223, 0.125, 0.1318], ["Ge", 0.8778, 0.375, 0.1318], ["Si", 0.6223, 0.625, 0.1318], ["Ge", 0.8778, 0.875, 0.1318], ["Si", 0.9995, 0.9868, 0.0837], ["Ge", 0.2455, 0.2544, 0.0894], ["Si", 0.9999, 0.4971, 0.0861], ["Ge", 0.261, 0.7385, 0.0913], ["Si", 0.5012, 0.9991, 0.0902], ["Ge", 0.7565, 0.2432, 0.0847], ["Si", 0.5027, 0.5035, 0.0863], ["Ge", 0.7349, 0.7548, 0.0861], ["Si", 0.13, 0.3763, 0.0418], ["Ge", 0.3825, 0.1305, 0.0499], ["Si", 0.1366, 0.8428, 0.045], ["Ge", 0.3917, 0.6397, 0.0394], ["Si", 0.6145, 0.3655, 0.0439], ["Ge", 0.889, 0.1154, 0.0349], ["Si", 0.5953, 0.8711, 0.0412], ["Ge", 0.8638, 0.6229, 0.0442], ["Si", 0.0585, 0.2156, 0.9946], ["Ge", 0.2559, 0.9944, 0.0128], ["Si", 0.9898, 0.6829, 0.9889], ["Ge", 0.2429, 0.5289, 0.0005], ["Si", 0.5102, 0.2291, 0.9999], ["Ge", 0.7114, 0.0062, 0.0018], ["Si", 0.4549, 0.8076, 0.9831], ["Ge", 0.7381, 0.4886, 0.9998], ["O", 0.5959, 0.7471, 0.738], ["Sc", 0.5693, 0.4122, 0.7179], ["O", 0.3441, 0.1212, 0.888], ["O", 0.4098, 0.9787, 0.7986], ["Sc", 0.1208, 0.3206, 0.5175], ["O", 0.9311, 0.7636, 0.9513], ["Sc", 0.5725, 0.9031, 0.7691], ["N", 0.6896, 0.7902, 0.4865], ["N", 0.2247, 0.3745, 0.8783], ["Sc", 0.2927, 0.4676, 0.6016], ["O", 0.0244, 0.2781, 0.9492], ["Sc", 0.2244, 0.7227, 0.6958], ["O", 0.7261, 0.8533, 0.8015], ["O", 0.9173, 0.8971, 0.662], ["O", 0.192, 0.1966, 0.5651], ["N", 0.9323, 0.0904, 0.5927], ["Sc", 0.3456, 0.7982, 0.5876], ["O", 0.2964, 0.4268, 0.7883], ["O", 0.1283, 0.6502, 0.6484], ["Sc", 0.3565, 0.5968, 0.7601], ["N", 0.7239, 0.9267, 0.9499], ["Sc", 0.4849, 0.0978, 0.846], ["O", 0.3569, 0.7906, 0.6554], ["Ti", 0.1391, 0.276, 0.8368], ["O", 0.792, 0.2542, 0.4874], ["Sc", 0.0075, 0.0277, 0.6937], ["Sc", 0.5801, 0.2862, 0.6084], ["Sc", 0.2545, 0.9644, 0.6499], ["O", 0.6004, 0.9746, 0.8774], ["Sc", 0.8421, 0.4469, 0.5788], ["N", 0.713, 0.3091, 0.7524], ["O", 0.0927, 0.9309, 0.9158], ["Sc", 0.2696, 0.9773, 0.915], ["Sc", 0.8249, 0.321, 0.6889], ["O", 0.4682, 0.4235, 0.5925], ["Sc", 0.1135, 0.7944, 0.8757], ["O", 0.3323, 0.6198, 0.8287], ["O", 0.9644, 0.3152, 0.554], ["N", 0.3826, 0.9952, 0.6031], ["O", 0.1889, 0.6155, 0.8998], ["N", 0.3476, 0.9155, 0.9729], ["Sc", 0.9044, 0.9465, 0.925], ["Sc", 0.7486, 0.7163, 0.6029], ["N", 0.6539, 0.1228, 0.808], ["O", 0.9142, 0.3669, 0.6321], ["O", 0.1892, 0.581, 0.7339], ["N", 0.3268, 0.0741, 0.7011], ["O", 0.4222, 0.295, 0.9662], ["Sc", 0.3016, 0.5636, 0.5113], ["N", 0.0718, 0.8876, 0.8186], ["O", 0.618, 0.1151, 0.6346], ["Sc", 0.6579, 0.6707, 0.7956], ["Sc", 0.507, 0.1227, 0.6856], ["Sc", 0.7576, 0.1163, 0.7482], ["O", 0.456, 0.9377, 0.4711], ["Ti", 0.0429, 0.0466, 0.8059], ["Ti", 0.4361, 0.4499, 0.8274], ["O", 0.9637, 0.436, 0.7102], ["Ti", 0.5657, 0.9762, 0.585], ["Sc", 0.8933, 0.497, 0.8269], ["Sc", 0.3415, 0.2558, 0.7683], ["N", 0.7471, 0.4921, 0.9445], ["Sc", 0.1159, 0.446, 0.9282], ["N", 0.8549, 0.1369, 0.6913], ["Sc", 0.6454, 0.8096, 0.9043], ["O", 0.5963, 0.6501, 0.6301], ["O", 0.6696, 0.8897, 0.6223], ["N", 0.4702, 0.2854, 0.8194], ["O", 0.6276, 0.1038, 0.4504], ["Sc", 0.044, 0.2405, 0.607], ["O", 0.2702, 0.3453, 0.4777], ["O", 0.1474, 0.6073, 0.4547], ["O", 0.832, 0.6285, 0.7887], ["N", 0.4914, 0.572, 0.497], ["O", 0.8989, 0.6176, 0.6226], ["O", 0.654, 0.3627, 0.6661], ["N", 0.0183, 0.1739, 0.8528], ["Ti", 0.6566, 0.0886, 0.922], ["O", 0.727, 0.3125, 0.5751], ["O", 0.2165, 0.1626, 0.8025], ["O", 0.4606, 0.2742, 0.7197], ["N", 0.5168, 0.828, 0.5611], ["O", 0.5194, 0.7691, 0.8252], ["O", 0.8556, 0.8648, 0.8729], ["O", 0.6109, 0.0247, 0.7246], ["Sc", 0.9109, 0.261, 0.8941], ["O", 0.9938, 0.6543, 0.8512], ["Sc", 0.5162, 0.7111, 0.6801], ["O", 0.7036, 0.0318, 0.551], ["O", 0.7482, 0.3774, 0.8503], ["O", 0.1625, 0.3741, 0.6399], ["Sc", 0.7662, 0.0101, 0.8411], ["O", 0.1199, 0.156, 0.4624], ["O", 0.9601, 0.4505, 0.8904], ["O", 0.5408, 0.5163, 0.787], ["N", 0.6185, 0.1353, 0.9808], ["N", 0.2988, 0.8314, 0.8738], ["O", 0.0074, 0.5562, 0.9644], ["N", 0.7251, 0.6285, 0.8727], ["Sc", 0.3719, 0.6584, 0.8966], ["Ti", 0.0093, 0.9656, 0.564], ["Sc", 0.0241, 0.499, 0.6553], ["N", 0.3482, 0.6241, 0.5715], ["O", 0.4476, 0.5605, 0.705], ["Sc", 0.5362, 0.5755, 0.5699], ["N", 0.0531, 0.4132, 0.8093], ["O", 0.1333, 0.1202, 0.6533], ["O", 0.2082, 0.2955, 0.7239], ["O", 0.564, 0.2073, 0.8951], ["Sc", 0.8203, 0.1857, 0.5436], ["N", 0.8992, 0.8414, 0.5717], ["O", 0.0889, 0.0508, 0.749], ["Sc", 0.108, 0.4288, 0.7476], ["O", 0.1226, 0.7263, 0.009], ["O", 0.156, 0.1062, 0.9849], ["N", 0.4857, 0.4823, 0.8841], ["Ti", 0.6497, 0.2871, 0.8072], ["Ti", 0.2534, 0.2194, 0.6764], ["O", 0.1523, 0.8849, 0.696], ["N", 0.812, 0.1086, 0.902], ["Sc", 0.4007, 0.2925, 0.9043], ["Sc", 0.17, 0.5333, 0.8419], ["Sc", 0.9034, 0.7872, 0.8147], ["Sc", 0.5006, 0.7832, 0.4999], ["Ti", 0.3517, 0.1489, 0.5833], ["O", 0.8807, 0.0338, 0.7906], ["O", 0.3029, 0.7463, 0.4911], ["O", 0.0102, 0.4291, 0.4804], ["Ti", 0.6591, 0.4856, 0.8908], ["O", 0.2002, 0.4513, 0.549], ["O", 0.1402, 0.8886, 0.5981], ["N", 0.3226, 0.7838, 0.7577], ["Ti", 0.3656, 0.8143, 0.8181], ["N", 0.5011, 0.7411, 0.9377], ["O", 0.7232, 0.5789, 0.5633], ["O", 0.3813, 0.2331, 0.636], ["Sc", 0.7941, 0.9039, 0.5192], ["Sc", 0.0069, 0.7754, 0.6261], ["Sc", 0.7949, 0.0223, 0.6356], ["O", 0.4956, 0.1693, 0.5617], ["Sc", 0.8848, 0.6088, 0.9124], ["Sc", 0.2521, 0.9643, 0.7495], ["N", 0.9585, 0.001, 0.5022]]}, "definitions": "The barrier for holes is the channel's valence edge less the insulator's, and that for electrons is the insulator's conduction edge less the channel's. By our own rule, the glass's valence edge passes over one filled level for every 20 anions, which in oxides usually puts it 0.2 to 0.7 eV under the highest, and with nitrogen can put it further. Its conduction edge passes over up to as many empty levels that are spread over fewer than ten atoms.", "run_times": ["r²SCAN and HSE06 on the channel's crystal in our DFT code (8 atoms): 40 s on 16 vCPUs (AMD EPYC).", "melt, quench and vibrations of the glass with PET-MAD, 6 runs (110 atoms): 1,039 to 2,743 s each on 4 vCPUs (AMD EPYC, Intel Xeon).", "r²SCAN relaxation of the glass in our DFT code, 6 runs (110 atoms): 439 to 828 s each on 16 vCPUs (Intel Xeon).", "levels of the glass in our DFT code, once with HSE06 and twice with dielectric-dependent PBE0, 6 runs (110 atoms): 447 to 686 s each on 16 vCPUs (AMD EPYC, Intel Xeon).", "melt and quench of the insulator on the channel with PET-MAD, 10 runs (231 atoms): 838 to 1,572 s each on 16 vCPUs (AMD EPYC, Intel Xeon).", "r²SCAN relaxation of the stack in our DFT code, 10 runs (231 atoms): 245 to 659 s each on 16 vCPUs (AMD EPYC, Intel Xeon)."]}